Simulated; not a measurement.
{"formula": "Hf2ZrIr3", "space_group": "Cmmm", "property": "electric field gradients and quadrupole couplings", "method": {"name": "r²SCAN", "program": "dft", "known_error": "These runs use's own PAW data, which differ from the ground state's."}, "notes": ["The gradients are for atoms at rest. Vzz is the tensor's principal value of largest size. A coupling is the size of eQVzz/h, for the isotope's tabulated quadrupole moment Q (Stone, IAEA, INDC(NDS)-0833, 2021). A site's number counts its element's sites in the structure's order.", "Spin–orbit coupling is left out, which can move the gradients at and beside Hf and Ir. In our tests it moved some heavy elements' by next to nothing, and Bi's in Bi₂Se₃ by over half."], "caution": "Some of these results are doubtful; see the notes after them.", "structure": {"cell": {"a": 4.727, "b": 14.532, "c": 3.067}, "sites": [["Hf", "4i", 0, 0.3362, 0], ["Zr", "2a", 0, 0, 0], ["Ir", "2c", 0.5, 0, 0.5], ["Ir", "4j", 0, 0.1769, 0.5]], "relaxed_in": "r²SCAN", "starting_structure": "a calculated one from the Alexandria database"}, "values": {"sites": {"Hf": {"Vzz_1e21_V_per_m2": 5.08, "asymmetry": 0.66, "isotope": "177Hf", "quadrupole_coupling_size_MHz": 414, "highest_NQR_line_MHz": 84.6}, "Zr": {"Vzz_1e21_V_per_m2": -3.88, "asymmetry": 0.47, "isotope": "91Zr", "quadrupole_coupling_size_MHz": 16.5, "highest_NQR_line_MHz": 4.76}, "Ir1": {"Vzz_1e21_V_per_m2": -11.5, "asymmetry": 0.68, "Vzz_axis": "along c (towards a neighbouring Ir)", "isotope": "191Ir", "quadrupole_coupling_size_MHz": 227, "highest_NQR_line_MHz": 122}, "Ir2": {"Vzz_1e21_V_per_m2": -6.02, "asymmetry": 0.12, "Vzz_axis": "along c (towards a neighbouring Ir)", "isotope": "191Ir", "quadrupole_coupling_size_MHz": 119, "highest_NQR_line_MHz": 59.5}}}, "ground_state": {"method": "r²SCAN", "program": "dft", "energy_above_hull_meV_per_atom": 110, "magnetic_order": "none"}, "notes_on_the_results": {"notes": ["At Ir2, a coarser mesh of k-points changes the gradient by 5%.", "By Löwdin's projections in the DFT code, Ir1's d orbitals hold 8.03 electrons, and dxy + dx²−y² − (dxz + dyz)/2 − dz² is +0.11, with z along the axis of Vzz; Ir2's d orbitals hold 8.01 electrons, and dxy + dx²−y² − (dxz + dyz)/2 − dz² is +0.09, with z along the axis of Vzz. These counts move charge from anions to cations, so they compare only between sites with like neighbours, and to about 0.03 electron. A positive imbalance makes Vzz more positive, but uneven p orbitals, which aren't counted, often outweigh it.", "The gradient at Ir1 and Ir2 is less sure than the known error says.", "At Hf and Zr, a coarser mesh of k-points may change the gradient by up to a quarter, or by 0.04 × 10²¹ V/m² where it is small."]}, "run_times": {"this_property": ["r²SCAN single point with electric field gradients (6 atoms, 3,648 k-points): 66 s on 4 vCPUs (Intel Xeon).", "r²SCAN single point with electric field gradients on a coarser k-mesh as a check (6 atoms, 1,800 k-points): 1.7 min on 4 vCPUs (Intel Xeon).", "r²SCAN single point (6 atoms, 864 k-points): 44 s on 4 vCPUs (Intel Xeon).", "Together these used 14 vCPU-minutes."]}}